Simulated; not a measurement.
{"formula": "Rb3V2Cl2F5", "space_group": "I4/mmm", "property": "magnetic ground state among collinear orders", "method": {"name": "r²SCAN+U (U = 1 eV on V)", "program": "dft", "known_error": "On oxides and halides with a U in our tests, it told rightly whether a magnet has a net moment or is an antiferromagnet in 158 of 184, missed measured ordered moments by 0.3 μB on average, and gave an order to 10 of 11 that really have none. Its competing phases and elements may have used any of our builds. Put on one zero, their energies agreed within 0.13 meV per atom in nine of ten, but about one magnetic run in fifty ended in another state."}, "notes": ["The moments are spins alone, and a site's is that within a sphere whose radius is about 0.4 of its atom's shortest bond.", "In our tests on five chlorides and bromides, the gap in r²SCAN with a U was up to 1.5 eV too narrow. We have tested no fluoride, whose gap may be several eV too narrow."], "caution": "Some of these results are doubtful; see the notes after them.", "structure": {"cell": {"a": 4.317, "c": 24.092}, "sites": [["Rb", "2a", 0, 0, 0], ["Rb", "4e", 0, 0, 0.1689], ["V", "4e", 0, 0, 0.4141], ["Cl", "4e", 0, 0, 0.3097], ["F", "2b", 0, 0, 0.5], ["F", "8g", 0, 0.5, 0.0837]], "relaxed_in": "r²SCAN+U (U = 1 eV on V)", "starting_structure": "a calculated one from the Alexandria database"}, "values": {"magnetic_order": "antiferromagnetic", "kind_of_order_is_decided_in_this_method": true, "net_moment_μB_per_formula_unit": 0.0, "site_moments_μB": {"V": [2.26, -2.26]}, "list_of_orders": [{"order": "the ground state's order (spins opposed in all of the V–V pairs at 4.14 Å, all at 4.32 Å and half at 8.48 Å)", "energy_meV_per_magnetic_atom": -19.2}, {"order": "spins opposed in none of the V–V pairs at 4.14 Å, all at 4.32 Å and half at 8.48 Å", "energy_meV_per_magnetic_atom": -13.8}, {"order": "spins opposed in all of the V–V pairs at 4.14 Å, half at 4.32 Å and half at 8.48 Å", "energy_meV_per_magnetic_atom": -12.4}, {"order": "spins opposed in none of the V–V pairs at 4.14 Å, half at 4.32 Å and half at 8.48 Å", "energy_meV_per_magnetic_atom": -7.0}, {"order": "parallel spins", "energy_meV_per_magnetic_atom": 0}]}, "ground_state": {"method": "r²SCAN+U", "program": "dft", "energy_above_hull_meV_per_atom": 28}, "notes_on_the_results": {"notes": ["By their coarse meshes of k-points, the list's energies can be several meV off.", "Spins are opposed in all of the V–V pairs at 4.14 Å and in all at 4.32 Å. The pairs that F bridges at over 140° are V–F–V at 4.14 Å (180°) and 4.32 Å (177°), all opposed.", "This is the lowest state found from nine collinear starts. The list's distances and energies, per V, are from rougher runs with fewer k-points, on the structure relaxed from parallel spins. With the full k-points, and relaxed only where that promised a gain, this state lies 19.2 meV per V below parallel spins. Relaxing this order promised next to no gain, so its structure is the one to which the parallel start relaxed. The list leaves out further states, from −5.5 up."]}}